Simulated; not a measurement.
{"material": "amorphous Hf₆₀Sr₃₅Sc₅ oxide", "nominal_atomic_percent": {"Hf": 22.86, "O": 61.9, "Sc": 1.9, "Sr": 13.33}, "how_its_cells_were_made": "The learned potential PET-MAD-S 1.6 cooled 6 melts of about 101 atoms (starting temperature 4300 to 4500 K) at 94 to 99 K/ps, with its pressure corrected to DFT's, to 45% of their starting temperature, and then to 300 K in a few ps. VASP, in r²SCAN+rVV10 without spin, then relaxed each glass's atoms and volume at 0 K. Springs kept the hot anions from pairing. So fast a quench leaves more disorder than a real glass has, and the composition may really crystallise or unmix.", "cell": "Number 6 of 6. One cell's values scatter about the glass's.", "atoms_in_the_cell": {"Hf": 23, "O": 62, "Sc": 2, "Sr": 13}, "structure": {"method": "A learned potential's quench, last relaxed in r²SCAN+rVV10 by our DFT code.", "cubic_cell_side_angstrom": 11.287, "positions_angstrom": {"Hf": [[3.37, 4.08, 4.4], [8.99, 11.26, 5.55], [3.66, 8.85, 8.61], [8.87, 3.36, 5.57], [2.8, 7.12, 3.41], [11.26, 1.8, 3.87], [5.21, 1.32, 10.13], [0.5, 8.65, 9.79], [5.79, 7.72, 2.42], [6.27, 9.55, 10.57], [6.09, 6.74, 8.92], [1.43, 2.54, 9.65], [10.63, 3.24, 0.4], [6.34, 10.65, 7.24], [0.41, 7.7, 6.24], [3.47, 0.96, 7.4], [11.08, 9.36, 3.13], [5.67, 1.64, 5.11], [5.16, 7.42, 5.74], [0.62, 10.95, 6.91], [5.4, 1.5, 1.97], [2.57, 5.73, 7.78], [11.1, 11.11, 0.36]], "O": [[7.07, 2.61, 2.02], [11.14, 3.12, 2.35], [7.77, 9.59, 6.2], [4.74, 2.85, 3.52], [2.1, 0.82, 5.89], [4.9, 8.01, 10.16], [6.66, 9.03, 1.26], [7.33, 0.9, 6.27], [8.85, 5.01, 4.57], [9.76, 7.53, 6.26], [6.22, 6.26, 6.95], [3.96, 7.4, 1.66], [2.63, 10.38, 7.84], [1.7, 8.69, 2.71], [1.34, 3.99, 11.21], [4.75, 11.18, 5.98], [7.22, 10.62, 9.09], [10.4, 7.38, 10.1], [8.74, 3.47, 7.5], [6.2, 0.48, 3.59], [2.3, 7.61, 9.5], [3.36, 1.83, 9.29], [4.31, 5.58, 8.97], [6.8, 2.4, 9.81], [0.35, 9.07, 7.81], [1.27, 6.78, 4.68], [4.46, 5.89, 4.53], [7.44, 8.05, 9.88], [3.34, 7.49, 6.88], [2.48, 4.73, 6.05], [4.05, 2.59, 6.14], [7.28, 5.34, 9.41], [9.84, 11.09, 7.35], [6.8, 3.26, 5.41], [9.68, 1.37, 0.41], [0.75, 9.49, 5.24], [4.62, 2.6, 0.39], [5.42, 1.07, 8.05], [1.13, 1.33, 11.28], [10.04, 9.7, 1.42], [1.03, 1.43, 7.96], [10.69, 2.99, 9.67], [5.44, 8.77, 7.52], [9.13, 1.7, 4.24], [2.58, 5.13, 2.79], [3.62, 0.47, 2.22], [9.25, 9.95, 4.06], [1.27, 9.67, 0.02], [10.96, 0.47, 5.33], [0.32, 0.16, 2.66], [6.05, 0.19, 0.42], [10.02, 7.6, 3.26], [4.24, 8.45, 4.1], [6.65, 6.19, 1.63], [10.97, 3.3, 5.46], [9.47, 4.79, 0.41], [10.49, 10.35, 9.92], [1.84, 2.75, 4.18], [6.73, 7.53, 4.27], [1.78, 3.96, 8.28], [0.68, 6.34, 7.68], [4.51, 10.43, 9.83]], "Sc": [[1.41, 2.93, 6.4], [8.63, 8.07, 4.74]], "Sr": [[6.26, 3.7, 7.79], [3.34, 9.79, 0.91], [8.28, 0.32, 2.17], [9.9, 5.18, 8.87], [2.96, 10.6, 4.24], [11.0, 5.28, 3.56], [6.74, 4.65, 3.5], [9.06, 8.97, 8.31], [8.96, 1.35, 9.11], [7.07, 4.08, 0.17], [3.17, 5.82, 11.23], [2.38, 2.54, 1.67], [8.89, 7.36, 0.7]]}}, "density": {"method": "The volume that VASP's r²SCAN+rVV10 gave after the learned potential's quench.", "known_error": "It was 4% from the measured density (root mean square) in 45 oxide glasses and dense films.", "g_per_cm3": 7.31}, "thermal_conductivity": {"method": "Calculated by the harmonic theory of Allen and Feldman, in r²SCAN+rVV10 without spin, by our plane-wave PAW DFT code. That relaxed the cell's atoms again at its volume, to 0.003 eV/Å, and found its force constants by perturbation theory, at 500 eV and Γ. They were interpolated to 4×4×4 wavevectors, with the long-ranged forces of the Born charges. A mode's diffusivity sums its couplings to the others by the heat flux, and we gave that sum's delta function a Gaussian's standard deviation of 0.98 meV, which is four spacings of the lower half of the modes. The modes have Bose–Einstein statistics, and the structure is frozen at every temperature. Anharmonicity, the long free paths of sound waves, any electrons' heat and a film's interfaces are left out.", "known_error": "It usually reads low, and it failed its check on films. For about 55 bulk oxide glasses at room temperature, it gave a median 0.8 of the measured value, and 0.65 to 1.1 for eight in ten. About a quarter of those were measured as diffusivities, which we multiplied by our own heat capacities. For 19 oxide and nitride films the median was 0.8 too, but that range was 0.5 to 1.6, and it predicted the changes between one laboratory's films no better than assuming none. In–Zn and In–Ga–Zn oxides read 0.45 to 0.75, and no oxide of Hf or Zr could be checked. Other temperatures are nearly unchecked, and the cold values can be much lower still, as Si₃N₄'s was at 100 K.", "cautions": ["Some of these results are doubtful; see the notes after them."], "at_300_k_w_per_m_k": 0.718, "along_x_y_and_z_at_300_k_w_per_m_k": [0.666, 0.716, 0.772], "by_temperature_w_per_m_k": {"100 K": 0.396, "150 K": 0.521, "200 K": 0.611, "250 K": 0.674, "300 K": 0.718, "400 K": 0.772, "500 K": 0.802, "600 K": 0.819}, "notes_on_the_results": {"cautions": ["In this cell, some interpolated modes away from Γ are imaginary, and are left out."]}}, "dielectric_response": {"method": "Perturbation theory in r²SCAN+rVV10 by our DFT code, on a shifted 2×2×2 mesh, with the ions' part from the harmonic modes at Γ. One soft mode can dominate that part in a cell.", "known_error": "These weren't themselves checked against measurements. In 356 oxide cells both constants were a median 2% above those of a method in VASP, whose static constant erred by about 25% against measured oxides. That one was 1.6 to 1.8 times too high for five of nine films with much La or Zr, and only 0.4 to 0.6 of the four highest measured constants, those of Nb₂O₅, SrTa₂O₆, LaLuO₃ and a bismuth borate.", "electronic_dielectric_constant": 3.79, "static_dielectric_constant": 16.6, "mean_born_charges_e": {"Hf": 4.59, "O": -2.36, "Sc": 3.54, "Sr": 2.57}}, "run_times": ["r²SCAN+rVV10 relaxation, perturbation theory with a field and Allen–Feldman sums in our DFT code (100 atoms): 1,020 s on 16 vCPUs (AMD EPYC)."]}